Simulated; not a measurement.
{"formula": "Ti3Ta", "space_group": "Pmm2", "property": "magnetic ground state among collinear orders", "method": {"name": "r²SCAN", "program": "dft", "known_error": "On metals with no moment on V to Ni or in an f shell in our tests, it told rightly whether a magnet has a net moment or is an antiferromagnet in 4 of 7, gave moments to 7 of 18 that have no magnetic order, and made weak magnets' moments several times too large. Its competing phases and elements may have used any of our builds. Put on one zero, their energies agreed within 0.13 meV per atom in nine of ten, but about one magnetic run in fifty ended in another state."}, "notes": ["The moments are spins alone, and a site's is that within a sphere whose radius is about 0.4 of its atom's shortest bond.", "A label such as Ti1 counts that element's sites, in the structure's order.", "The values with spin–orbit coupling rest on a further run, with no atom moved and the spins started along c. All the others leave it out.", "The polarisation is averaged over about 0.1 eV."], "values": {"magnetic_order": "ferrimagnetic", "kind_of_order_is_decided_in_this_method": false, "net_moment_μB_per_formula_unit": 0.27, "magnetisation_T": 0.045, "site_moments_μB": {"Ti1": 0.24, "Ti2": 0.44, "Ti3": -0.44}, "spin_polarisation_at_fermi_level_percent": 2, "with_spin_orbit": {"sizes_of_spin_moments_μB": {"Ti": {"from": 0.24, "to": 0.44}}, "net_spin_moment_μB_per_formula_unit": 0.26}, "without_it_on_the_same_k_points": {"sizes_of_spin_moments_μB": {"Ti": {"from": 0.24, "to": 0.44}}, "net_spin_moment_μB_per_formula_unit": 0.26}}, "structure": {"cell": {"a": 2.793, "b": 4.736, "c": 5.314}, "sites": [["Ti", "1a", 0, 0, 0], ["Ti", "1b", 0, 0.5, 0.2749], ["Ti", "1c", 0.5, 0, 0.5073], ["Ta", "1d", 0.5, 0.5, 0.7774]], "relaxed_in": "r²SCAN", "starting_structure": "a calculated one from the Alexandria database"}, "ground_state": {"method": "r²SCAN", "program": "dft", "energy_above_hull_meV_per_atom": 80}, "notes_on_the_results": {"notes": ["The magnetic order is undecided, since the lowest states are too close to rank with confidence. The values are for one of them. Spins are parallel out to 2.79 Å, and opposed in all of the Ti1–Ti3 pairs at 2.97 Å and in all of the Ti2–Ti3 pairs at 3.01 Å. DFT often gives a metal weak moments that the real one lacks, so this one's may not be real.", "This is the lowest state found from 11 collinear starts. With the two compared states relaxed and with the full k-points, this state lies 2.0 meV per Ti below the state without moments."]}}